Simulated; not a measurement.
{"formula": "La4FeSb2Se10", "space_group": "Pbcm", "property": "relaxed structure and ground state", "method": {"name": "revPBE", "program": "dft", "in_general": "The crystal is relaxed with density functional theory in a plane-wave PAW code, using revPBE, a GGA functional, with spin. DFT starts from a learned potential's guess (PET-MAD or PET-OMat) where that lies near the starting structure, and from the starting structure too where the guess goes far. A few collinear magnetic orders are tried wherever a moment survives, and the relaxation keeps the starting symmetry unless such an order lowers it. All this is at 0 K, for perfectly ordered crystals, without zero-point energy, spin–orbit coupling, a Hubbard U or long-range dispersion forces."}, "values": {"volume_Å3_per_atom": 26.32, "density_g_per_cm3": 6.1, "formation_energy_eV_per_atom": -1.215, "band_gap_eV": 0.14, "least_direct_gap_eV": 0.14, "magnetic_order": "antiferromagnetic", "net_spin_moment_μB_per_formula_unit": 0.0, "largest_atomic_spin_moment_μB": 3.11}, "structure": {"cell": {"a": 15.898, "b": 8.069, "c": 13.954}, "sites": [["La", "4c", 0.1241, 0.25, 0], ["La", "4c", 0.6253, 0.25, 0], ["La", "4d", 0.1904, 0.6231, 0.25], ["La", "4d", 0.4361, 0.3705, 0.25], ["Fe", "4c", 0.3773, 0.25, 0], ["Sb", "4d", 0.0334, 0.9487, 0.25], ["Sb", "4d", 0.2835, 0.0472, 0.25], ["Se", "4d", 0.1249, 0.2386, 0.25], ["Se", "4d", 0.3743, 0.7584, 0.25], ["Se", "8e", 0.0463, 0.5782, 0.1018], ["Se", "8e", 0.2065, 0.5892, 0.6018], ["Se", "8e", 0.2912, 0.0785, 0.6028], ["Se", "8e", 0.4641, 0.0856, 0.1054]], "relaxed_in": "revPBE", "starting_structure": "a measured one from the Crystallography Open Database", "before_relaxation": {"space_group": "Pbcm", "cell": {"a": 15.596, "b": 7.869, "c": 13.96}, "sites": [["La", "4c", 0.1208, 0.25, 0], ["La", "4c", 0.6236, 0.25, 0], ["La", "4d", 0.188, 0.6262, 0.25], ["La", "4d", 0.4354, 0.371, 0.25], ["Fe", "4c", 0.3764, 0.25, 0], ["Sb", "4d", 0.034, 0.9507, 0.25], ["Sb", "4d", 0.2842, 0.0493, 0.25], ["Se", "4d", 0.1292, 0.2439, 0.25], ["Se", "4d", 0.3706, 0.7579, 0.25], ["Se", "8e", 0.0444, 0.5813, 0.1029], ["Se", "8e", 0.207, 0.5836, 0.6026], ["Se", "8e", 0.2885, 0.0756, 0.6027], ["Se", "8e", 0.4652, 0.0824, 0.1061]]}}, "measured": ["Measured at an unlisted temperature: a = 15.596 Å, b = 7.869 Å and c = 13.960 Å (Zhao et al., Inorganic Chemistry, 2009; COD 4303799). The relaxed volume is 4.5% larger. In the measured cell, the relaxed fractional coordinates put every atom within 0.08 Å of its measured place."], "notes_on_the_results": {"notes": ["Relaxed La₄FeSb₂Se₁₀: space group Pbcm, 68 atoms in the primitive cell, 26.32 Å³ per atom, 6.10 g/cm³", "Neighbours: La1 and La2 have 10 Se at 3.24 to 3.49 Å. La3 has 8 Se at 3.07 to 3.27 Å and 3 Sb (1 at 3.62, 1 at 3.73 and 1 at 3.83 Å). La4 has 8 Se at 3.09 to 3.28 Å and 1 Sb at 3.56 Å. Fe has 4 Se (2 at 2.41 and 2 at 2.42 Å) [FeSe₄ tetrahedron]. Sb1 has 8 Se (4 at 2.64 to 3.03 and 4 at 3.46 to 3.64 Å) and 1 La at 3.62 Å. Sb2 has 4 Se (2 at 2.64, 1 at 2.74 and 1 at 2.96 Å) and 1 La at 3.56 Å [SbSe₄, all to one side, with angles of 80, 84, 103 and 153°; 2 more Se at 3.52 Å]. Se1 has 3 Sb (1 at 2.75, 1 at 2.96 and 1 at 3.03 Å) and 3 La (1 at 3.27 and 2 at 3.49 Å). Se2 has 1 Sb at 2.74 Å and 5 La at 3.12 to 3.49 Å. Se3 has 1 Sb at 2.64 Å and 3 La (1 at 3.11, 1 at 3.25 and 1 at 3.36 Å). Se4 has 2 Sb at 2.64 and 3.46 Å and 3 La (1 at 3.12, 1 at 3.29 and 1 at 3.35 Å). Se5 and Se6 have 1 Fe at 2.41 to 2.42 Å and 4 La at 3.07 to 3.39 Å. The shortest La–Fe distance is 3.74 Å.", "Formation energy: −1.215 eV per atom, from double hcp La (space group P6_3/mmc), ferromagnetic bcc Fe (space group Im-3m), rhombohedral Sb (space group R-3m) and trigonal Se (space group P3_121).", "Magnetism: antiferromagnetic, with no net moment. Spins are opposed in all of the Fe–Fe pairs at 5.61 Å and in none at 6.98 Å. The spins form alternating (010) layers, 4.0 Å apart. The moments within atomic spheres, whose radii are about 0.4 of each atom's shortest bond and so grow with it, are Fe ±3.11, Se5 ±0.06, Se6 ±0.06 μB.", "This is the lowest state found from 16 collinear starts. On the structure relaxed from parallel spins, rougher runs with fewer k-points give the states these energies in meV per Fe, by the share of Fe–Fe pairs that are opposed: this order (all at 5.61 Å, none at 6.98 Å and all at 12.66 Å), −1.5; all at 5.61 Å, none at 6.98 Å and none at 12.66 Å, −1.2; half at 5.61 Å, none at 6.98 Å and half at 12.66 Å, −0.3; parallel, 0. With the full k-points, and relaxed only where that promised a gain, this state lies 1.4 meV per Fe below parallel spins. Relaxing this order promised next to no gain, so its structure is the one to which the parallel start relaxed. The list leaves out further states, from +0.1 up.", "Band gap (revPBE): 0.14 eV, direct, at the zone-boundary point k = (0, 0.5, 0). Here k is in the reciprocal axes of the conventional cell."]}, "run_times": {"this_calculation": ["The learned potential PET-OMat, first guess at the structure, which DFT may not use (68 atoms): 9 s on 4 vCPUs (AMD EPYC).", "revPBE single point, 24 runs: from 22 s (68 atoms, 12 k-points, light settings) to 14 min (136 atoms, 6 k-points, spin-polarised, light settings) on 16 vCPUs, summing to 63 min.", "revPBE relaxation (68 atoms, 12 k-points, spin-polarised, 9 steps): 2.9 min on 16 vCPUs (AMD EPYC).", "revPBE single point with band energies, 2 runs (68 atoms, 24 k-points, spin-polarised): 3.9 min (bands at 4 k-points) and 11 min (bands at 48 k-points) on 16 vCPUs.", "Together these used 21 vCPU-hours."]}}